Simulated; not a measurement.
{"material": "amorphous Ga₀.₆Er₀.₄O₁.₀₉N₀.₂₇ on 4H-SiC", "family": "amorphous insulators on GaN and silicon carbide", "design": {"channel": "4H-SiC", "host": "Ga", "guest": "Er", "share": 0.4, "nitrogen": 0.2}, "what": "one cell of amorphous Ga₀.₆Er₀.₄O₁.₀₉N₀.₂₇", "formula": "Er20Ga30N14O54", "method": "Quenched from the melt with the learned potential PET-MAD, which also gave the vibrations, and relaxed with its cell in r²SCAN (our DFT code). The gap with vibrations is from one snapshot, so its difference from the gap at rest is noisy. A gap is at Γ. It passes over one filled level for every 20 anions, and up to as many empty ones that are spread over fewer than ten atoms. The optical permittivity is from r²SCAN in VASP.", "check_against_measurements": {"summary": "Barriers for holes were compared with 18 photoemission values from three groups, mostly of simple oxides on GaN. A change of insulator within one group's values was 0.63 eV off, against 1.03 eV for predicting no change, but among the metal oxides alone it was hardly better than predicting no change. Barriers for electrons failed the same check (1.6 eV off, no better than no change), and oxynitrides, the interface's own dipole and the other properties are unchecked.", "properties": {"barrier for holes": {"bar": "missed, with an error in a change of 0.63 eV, where 0.5 was allowed and predicting no change gives 1.03", "least_change_taken_as_resolved": "0.65 eV"}}, "failed": {"barrier for electrons": "an error in a change of 1.63 eV, against a bar of 0.50 and 1.60 for predicting no change"}}, "known_limit": "Against 12 measured cases on GaN and SiC, ten of this method's conduction edges were within about 0.8 eV, as often high as low. MgO's was about 3 eV too low, and that of an oxide of Al and Ti 1.5 eV too high. So a change in the barrier for electrons between insulators was no better than predicting none. Where our DFT code holds a lanthanide's 4f shell in the core, it uses pslibrary's PAW files with an added f projector. That projector was set by agreement with VASP, so a repeat in VASP isn't wholly independent.", "caveats": ["The learned potential treated Er as Y. DFT has Er with its 4f shell in the core, so the edges leave out any 4f levels.", "By our own rule, a cell is partly crystallised if its cations' strongest Bragg peak is over half a perfect crystal's. Glassy ones have 0.15 to 0.4 of it, and some lie between.", "The hybrid's gaps of these glasses can miss those of real films by about 2 eV either way. Silica's is 9.9 eV against a measured 8.9 (Afanas'ev and Stesmans, 2000), and MgO's barriers on GaN are 2.3 eV for holes and 0.1 for electrons, against a measured 1.2 and 2.8 (Supardan and colleagues, 2019)."], "quench_ps": 14.1, "partly_crystallised": false, "density_g_cm3": 6.715, "optical_permittivity_zz": 3.918, "gap_ev": {"r2scan": 2.647, "hse06": 3.555, "dielectric_dependent_pbe0": 4.324, "dielectric_dependent_pbe0_with_vibrations": 4.366}, "cations": {"Er": {"anions_around": 6.3, "median_bond_angstrom": 2.296}, "Ga": {"anions_around": 4.067, "median_bond_angstrom": 1.886}}, "largest_force_left_ev_angstrom": 0.045, "structure_from_learned_potential": {"lattice_angstrom": [[11.804, 0.0, 0.0], [0.0, 11.804, 0.0], [0.0, 0.0, 11.804]], "sites_fractional": [["O", 0.2905, 0.0765, 0.4988], ["Er", 0.3969, 0.3823, 0.8671], ["O", 0.4397, 0.2853, 0.0254], ["O", 0.1668, 0.7763, 0.502], ["Er", 0.0622, 0.6604, 0.1634], ["O", 0.7561, 0.5297, 0.7606], ["Er", 0.5757, 0.1734, 0.9686], ["Ga", 0.3529, 0.6468, 0.816], ["O", 0.8502, 0.7047, 0.6713], ["Er", 0.5399, 0.6462, 0.1083], ["O", 0.9475, 0.3251, 0.4266], ["O", 0.6788, 0.6404, 0.2346], ["N", 0.6193, 0.0783, 0.7826], ["Ga", 0.7901, 0.726, 0.0538], ["O", 0.9644, 0.5687, 0.5239], ["O", 0.969, 0.9439, 0.0469], ["O", 0.6933, 0.2249, 0.3663], ["O", 0.7781, 0.1023, 0.9885], ["Ga", 0.4381, 0.5556, 0.5923], ["Ga", 0.8241, 0.9884, 0.0943], ["O", 0.2114, 0.155, 0.3055], ["O", 0.4808, 0.2125, 0.5822], ["O", 0.1525, 0.745, 0.0109], ["O", 0.2159, 0.3325, 0.8702], ["O", 0.8434, 0.0822, 0.2247], ["Er", 0.0901, 0.9999, 0.1993], ["Ga", 0.3247, 0.9957, 0.0732], ["Ga", 0.9543, 0.2537, 0.8197], ["Er", 0.2679, 0.5033, 0.331], ["Er", 0.783, 0.5491, 0.5631], ["O", 0.8844, 0.6653, 0.1595], ["Ga", 0.2017, 0.24, 0.1812], ["N", 0.0467, 0.8941, 0.7855], ["Er", 0.7186, 0.7398, 0.8067], ["Ga", 0.8095, 0.3315, 0.3625], ["O", 0.1627, 0.404, 0.4864], ["N", 0.9439, 0.8554, 0.5139], ["Ga", 0.8023, 0.808, 0.5561], ["O", 0.9128, 0.3389, 0.9455], ["Ga", 0.0281, 0.4643, 0.4297], ["N", 0.8687, 0.1362, 0.7441], ["N", 0.2353, 0.742, 0.7599], ["O", 0.6774, 0.8504, 0.6361], ["Ga", 0.5951, 0.1932, 0.2419], ["O", 0.2371, 0.131, 0.0659], ["Ga", 0.2933, 0.6757, 0.0524], ["O", 0.5006, 0.8008, 0.2051], ["Ga", 0.6862, 0.4884, 0.2466], ["N", 0.3115, 0.9527, 0.9236], ["Er", 0.316, 0.8558, 0.5838], ["Ga", 0.5883, 0.9253, 0.1663], ["O", 0.0354, 0.0966, 0.5919], ["O", 0.0621, 0.1436, 0.8498], ["O", 0.4001, 0.1907, 0.7919], ["N", 0.5839, 0.3235, 0.8304], ["Ga", 0.208, 0.887, 0.8208], ["Ga", 0.9488, 0.8658, 0.9077], ["O", 0.2627, 0.5469, 0.9498], ["O", 0.0597, 0.0102, 0.3826], ["O", 0.225, 0.2427, 0.6437], ["O", 0.0651, 0.5801, 0.768], ["O", 0.8173, 0.0964, 0.4886], ["Er", 0.5507, 0.3489, 0.4706], ["Ga", 0.0142, 0.0434, 0.7369], ["O", 0.0834, 0.5347, 0.3011], ["N", 0.2759, 0.941, 0.2108], ["O", 0.7073, 0.4508, 0.4022], ["Ga", 0.3471, 0.8044, 0.2597], ["Ga", 0.5737, 0.9486, 0.7071], ["O", 0.8097, 0.3934, 0.2148], ["Er", 0.5625, 0.8209, 0.4711], ["Ga", 0.0674, 0.8453, 0.4094], ["Er", 0.9159, 0.5115, 0.858], ["N", 0.5788, 0.0399, 0.2798], ["N", 0.4198, 0.708, 0.9588], ["O", 0.5871, 0.4899, 0.6065], ["Ga", 0.8058, 0.192, 0.6115], ["O", 0.0509, 0.2571, 0.1312], ["O", 0.5395, 0.4676, 0.1806], ["Er", 0.0411, 0.7226, 0.6422], ["Ga", 0.767, 0.0547, 0.8359], ["O", 0.6717, 0.6597, 0.9788], ["Er", 0.1349, 0.3965, 0.0216], ["Ga", 0.6546, 0.417, 0.7324], ["O", 0.8867, 0.7179, 0.9222], ["N", 0.2691, 0.3855, 0.1762], ["O", 0.3887, 0.8665, 0.4005], ["Ga", 0.4462, 0.8654, 0.9274], ["O", 0.6609, 0.2421, 0.1143], ["N", 0.3605, 0.5125, 0.7264], ["O", 0.4797, 0.9526, 0.5865], ["O", 0.4477, 0.7095, 0.5689], ["O", 0.0279, 0.8193, 0.2629], ["O", 0.4643, 0.2636, 0.2942], ["O", 0.0402, 0.5471, 0.9995], ["Er", 0.2421, 0.1385, 0.87], ["Er", 0.1697, 0.4117, 0.6869], ["Er", 0.8085, 0.7605, 0.3003], ["Ga", 0.5475, 0.2073, 0.724], ["N", 0.7361, 0.8628, 0.1325], ["O", 0.7286, 0.6962, 0.4657], ["O", 0.4995, 0.9868, 0.042], ["O", 0.5506, 0.8398, 0.8172], ["N", 0.2954, 0.6595, 0.2112], ["O", 0.7226, 0.3191, 0.6054], ["O", 0.2593, 0.0035, 0.7099], ["Er", 0.8581, 0.2509, 0.1021], ["Er", 0.3747, 0.0545, 0.3436], ["O", 0.9893, 0.3751, 0.7317], ["O", 0.7292, 0.9026, 0.3962], ["Er", 0.1435, 0.1979, 0.4777], ["Ga", 0.4269, 0.355, 0.1643], ["Ga", 0.1382, 0.6425, 0.8907], ["Ga", 0.7333, 0.0525, 0.3485], ["Ga", 0.3403, 0.1337, 0.6362], ["Ga", 0.9479, 0.0117, 0.4954], ["O", 0.4125, 0.4772, 0.4549], ["O", 0.8022, 0.9057, 0.8547]]}, "structure_after_r2scan": {"lattice_angstrom": [[11.944, -0.079, -0.088], [-0.079, 11.566, -0.11], [-0.088, -0.11, 11.633]], "sites_fractional": [["O", 0.2888, 0.0598, 0.4992], ["Er", 0.3944, 0.3759, 0.8667], ["O", 0.4372, 0.2745, 0.0242], ["O", 0.1557, 0.7873, 0.5133], ["Er", 0.0651, 0.6566, 0.166], ["O", 0.76, 0.5367, 0.7593], ["Er", 0.5809, 0.1773, 0.9691], ["Ga", 0.3486, 0.6392, 0.8141], ["O", 0.8534, 0.7153, 0.6683], ["Er", 0.5455, 0.6448, 0.0993], ["O", 0.936, 0.3244, 0.4373], ["O", 0.6862, 0.6378, 0.2222], ["N", 0.6236, 0.0847, 0.788], ["Ga", 0.7936, 0.7256, 0.0623], ["O", 0.9579, 0.5694, 0.524], ["O", 0.9707, 0.9491, 0.0539], ["O", 0.682, 0.2305, 0.372], ["O", 0.7824, 0.1084, 0.9928], ["Ga", 0.4327, 0.5516, 0.5932], ["Ga", 0.8263, 0.9926, 0.1014], ["O", 0.2264, 0.1597, 0.3081], ["O", 0.4814, 0.2134, 0.5773], ["O", 0.1567, 0.744, 0.0158], ["O", 0.2182, 0.324, 0.8687], ["O", 0.8309, 0.0929, 0.2325], ["Er", 0.1118, 0.9934, 0.1891], ["Ga", 0.3391, 0.0022, 0.0707], ["Ga", 0.9607, 0.2482, 0.8262], ["Er", 0.2645, 0.5007, 0.3288], ["Er", 0.78, 0.5505, 0.5623], ["O", 0.8954, 0.6919, 0.1764], ["Ga", 0.2003, 0.2396, 0.1807], ["N", 0.0446, 0.8869, 0.785], ["Er", 0.7254, 0.7406, 0.8097], ["Ga", 0.8019, 0.3334, 0.3678], ["O", 0.1567, 0.3967, 0.4897], ["N", 0.9222, 0.8531, 0.4656], ["Ga", 0.7991, 0.8138, 0.5546], ["O", 0.9158, 0.338, 0.9504], ["Ga", 0.0257, 0.4608, 0.4327], ["N", 0.8728, 0.1348, 0.7418], ["N", 0.2312, 0.7336, 0.7614], ["O", 0.6787, 0.8538, 0.6414], ["Ga", 0.5916, 0.2012, 0.2373], ["O", 0.2308, 0.1246, 0.0642], ["Ga", 0.2947, 0.6687, 0.0549], ["O", 0.5035, 0.7972, 0.1976], ["Ga", 0.6829, 0.4843, 0.2414], ["N", 0.3158, 0.9483, 0.9217], ["Er", 0.3122, 0.8591, 0.582], ["Ga", 0.5884, 0.927, 0.1635], ["O", 0.0328, 0.0841, 0.5829], ["O", 0.0674, 0.1362, 0.8494], ["O", 0.4, 0.1871, 0.7873], ["N", 0.5798, 0.3301, 0.8315], ["Ga", 0.2058, 0.8823, 0.8206], ["Ga", 0.9501, 0.8663, 0.9117], ["O", 0.2561, 0.5406, 0.948], ["O", 0.0577, 0.02, 0.3682], ["O", 0.2257, 0.2354, 0.6402], ["O", 0.0563, 0.5826, 0.767], ["O", 0.8124, 0.1006, 0.488], ["Er", 0.5465, 0.3522, 0.4683], ["Ga", 0.0137, 0.0372, 0.7311], ["O", 0.085, 0.532, 0.3051], ["N", 0.2964, 0.9458, 0.2089], ["O", 0.6999, 0.4557, 0.4017], ["Ga", 0.3543, 0.8026, 0.2581], ["Ga", 0.5761, 0.9482, 0.7179], ["O", 0.8121, 0.3958, 0.2198], ["Er", 0.5565, 0.8181, 0.4866], ["Ga", 0.0693, 0.8494, 0.4032], ["Er", 0.9177, 0.5088, 0.8592], ["N", 0.5708, 0.0468, 0.274], ["N", 0.4191, 0.6996, 0.958], ["O", 0.583, 0.4933, 0.6076], ["Ga", 0.8151, 0.2031, 0.6109], ["O", 0.0508, 0.2586, 0.1344], ["O", 0.5378, 0.4691, 0.1712], ["Er", 0.0363, 0.7182, 0.6413], ["Ga", 0.771, 0.059, 0.8376], ["O", 0.6777, 0.6581, 0.9771], ["Er", 0.1335, 0.393, 0.0164], ["Ga", 0.6536, 0.423, 0.7342], ["O", 0.8872, 0.7156, 0.9276], ["N", 0.2671, 0.3874, 0.1693], ["O", 0.3946, 0.8639, 0.4044], ["Ga", 0.4478, 0.8593, 0.9262], ["O", 0.6634, 0.2539, 0.1141], ["N", 0.3539, 0.5014, 0.7235], ["O", 0.4759, 0.9542, 0.6001], ["O", 0.4373, 0.7096, 0.5794], ["O", 0.0887, 0.8212, 0.2532], ["O", 0.4641, 0.2719, 0.2944], ["O", 0.0389, 0.5446, 0.002], ["Er", 0.2443, 0.1323, 0.8682], ["Er", 0.171, 0.4032, 0.6861], ["Er", 0.7894, 0.7686, 0.3081], ["Ga", 0.5472, 0.2083, 0.7226], ["N", 0.7351, 0.8669, 0.1354], ["O", 0.7162, 0.6957, 0.47], ["O", 0.5063, 0.9913, 0.0341], ["O", 0.5591, 0.8337, 0.8241], ["N", 0.2979, 0.6538, 0.215], ["O", 0.7292, 0.3298, 0.6084], ["O", 0.2528, 0.0001, 0.7106], ["Er", 0.862, 0.2528, 0.1087], ["Er", 0.3819, 0.0558, 0.3454], ["O", 0.9963, 0.3718, 0.739], ["O", 0.7022, 0.9071, 0.4011], ["Er", 0.1476, 0.1841, 0.4758], ["Ga", 0.4221, 0.3567, 0.1612], ["Ga", 0.1379, 0.6445, 0.8891], ["Ga", 0.7187, 0.0586, 0.352], ["Ga", 0.3424, 0.1283, 0.6353], ["Ga", 0.9397, 0.0154, 0.4724], ["O", 0.4076, 0.4744, 0.4513], ["O", 0.8056, 0.9077, 0.8582]]}, "run_times": ["r²SCAN and HSE06 on the channel's crystal in our DFT code (8 atoms): 8 s on 16 vCPUs (Intel Xeon).", "melt, quench and vibrations of the glass with PET-MAD, 6 runs (118 atoms): 2,318 to 2,436 s each on 4 vCPUs (AMD EPYC).", "r²SCAN relaxation of the glass in our DFT code, 6 runs (118 atoms): 229 to 570 s each on 16 vCPUs (AMD EPYC, Intel Xeon).", "levels of the glass in our DFT code, once with HSE06 and twice with dielectric-dependent PBE0, 6 runs (118 atoms): 442 to 750 s each on 16 vCPUs (AMD EPYC, Intel Xeon).", "melt and quench of the insulator on the channel with PET-MAD, 10 runs (285 atoms): 1,213 to 3,569 s each on 16 vCPUs (AMD EPYC).", "r²SCAN relaxation of the stack in our DFT code, 10 runs (381 atoms): 244 to 696 s each on 16 vCPUs (AMD EPYC, Intel Xeon)."]}